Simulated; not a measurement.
{"formula": "CaAsP", "space_group": "C2", "property": "Raman spectrum", "method": {"name": "harmonic modes at Γ, from force constants, Born charges and Raman tensors by perturbation theory in r²SCAN, with Placzek's formula for a powder's areas at 532 nm and 300 K, off resonance", "program": "The DFT code, with our own scripts for the modes, their symmetries and their areas", "known_error": "In our tests on 40 insulators, half of 110 measured Raman lines were met within 1.4%, and nine in ten within 7%; the line of largest area was the one that is measured strongest in 8 of 10 crystals (whose spectra we took from memory), and no efficiency was set against a measured one."}, "notes": ["Strongest means of largest area. Widths aren't calculated, and a narrow line may stand taller.", "Only a few kinds of bond are examined in naming a mode's motion, so it may also stretch others.", "Polar modes are given at their transverse frequencies, with only the Raman area that is scattered within about 15 cm⁻¹ of those. Their longitudinal and oblique waves scatter at other frequencies, and are left out of the lines, the total and the shares.", "Stability away from Γ wasn't calculated."], "caution": "Some of these results are doubtful; see the notes after them.", "values": {"lines_allowed_by_symmetry": 15, "strongest_line_cm-1": 308, "strongest_line_percent_of_area": 53, "strongest_line_efficiency_1e-9_per_cm_per_sr": 160000, "total_efficiency_1e-9_per_cm_per_sr": 300000, "lines": [{"frequency_cm-1": 114, "symmetry": "B", "area_percent_of_strongest": 2, "kinetic_energy_and_motion": "As 65%, P 19%, Ca 16%"}, {"frequency_cm-1": 119, "symmetry": "A", "area_percent_of_strongest": "<1", "kinetic_energy_and_motion": "As 67%, Ca 21%"}, {"frequency_cm-1": 121, "symmetry": "B", "area_percent_of_strongest": "<1", "kinetic_energy_and_motion": "Ca 56%, As 37%"}, {"frequency_cm-1": 135, "symmetry": "B", "area_percent_of_strongest": "<1", "kinetic_energy_and_motion": "P 43%, As 29%, Ca 28%"}, {"frequency_cm-1": 143, "symmetry": "A", "area_percent_of_strongest": 2, "kinetic_energy_and_motion": "Ca 66%, As 34%"}, {"frequency_cm-1": 167, "symmetry": "B", "area_percent_of_strongest": 9, "kinetic_energy_and_motion": "Ca 77%, P 15%"}, {"frequency_cm-1": 192, "symmetry": "A", "area_percent_of_strongest": 2, "kinetic_energy_and_motion": "Ca 77%"}, {"frequency_cm-1": 197, "symmetry": "B", "area_percent_of_strongest": 5, "kinetic_energy_and_motion": "P 45%, Ca 40%"}, {"frequency_cm-1": 213, "symmetry": "A", "area_percent_of_strongest": 9, "kinetic_energy_and_motion": "P 82%"}, {"frequency_cm-1": 224, "symmetry": "B", "area_percent_of_strongest": "<1", "kinetic_energy_and_motion": "Ca 67%, As 20%"}, {"frequency_cm-1": 247, "symmetry": "A", "area_percent_of_strongest": 2, "kinetic_energy_and_motion": "As 98%"}, {"frequency_cm-1": 251, "symmetry": "B", "area_percent_of_strongest": "<1", "kinetic_energy_and_motion": "Ca 55%, P 42%"}, {"frequency_cm-1": 308, "symmetry": "A", "area_percent_of_strongest": 100, "kinetic_energy_and_motion": "P 75%, As 25%"}, {"frequency_cm-1": 336, "symmetry": "B", "area_percent_of_strongest": 54, "kinetic_energy_and_motion": "P 74%, As 21%"}, {"frequency_cm-1": 417, "symmetry": "A", "area_percent_of_strongest": 2, "kinetic_energy_and_motion": "P 100%; stretches P–P"}], "optical_modes_by_where_symmetry_allows_them": {"Raman and infrared": "7A + 8B"}, "mean_electronic_permittivity": 11.9}, "structure": {"cell": {"a": 5.519, "b": 9.567, "c": 5.728, "beta": 114.66}, "sites": [["Ca", "2a", 0, 0, 0], ["Ca", "2b", 0, 0.265, 0.5], ["As", "4c", 0.0989, 0.5262, 0.2354], ["P", "4c", 0.0879, 0.7419, 0.7132]], "relaxed_in": "r²SCAN", "starting_structure": "a calculated one from the Alexandria database"}, "ground_state": {"method": "r²SCAN", "program": "dft", "energy_above_hull_meV_per_atom": 60, "magnetic_order": "none"}, "notes_on_the_results": {"notes": ["In the vibration at 308 cm⁻¹, with the largest move of an atom taken as 0.1 Å, the first-order changes of length include +0.13 Å for As–P (2.38 Å long) and −0.07 to +0.05 Å for Ca–P (2.96 to 3.18 Å long, and changing most at 3.01).", "For the three strongest lines, the sites with at least 15% of the kinetic energy are: P (75%) and As (25%) in the A line at 308 cm⁻¹; P (74%) and As (21%) in the B line at 336 cm⁻¹; Ca2 (50%), Ca1 (28%) and P (15%) in the B line at 167 cm⁻¹. An element's sites are numbered in the structure's order.", "With a least direct gap of only 0.93 eV in r²SCAN, the Raman strengths are rough, and in our test a gap of 1.2 eV gave ZnO the wrong strongest line. They grow fast as a gap narrows, so any error in the gap shows in them, and a laser of 2.33 eV that is near the real gap, or above it, gives other strengths, by resonance.", "The remaining notes are on the crystal's structure and ground state.", "At its size, the gap in r²SCAN is typically 20 to 40% too narrow, by our tests, and can be under half the real one."]}, "run_times": {"this_property": ["r²SCAN DFPT Γ-point phonons, permittivity and Born charges with their ground state (6 atoms, 180 k-points, further k-points of its own for the field's response): 42 s on 16 vCPUs (AMD EPYC).", "r²SCAN DFPT Raman tensors and χ⁽²⁾ with their ground state (6 atoms, 4×4×4 k-mesh, 448-point k-mesh for the density and further k-points of its own for the field's response): 8.3 min on 16 vCPUs (Intel Xeon).", "Together these used 2.4 vCPU-hours."]}}